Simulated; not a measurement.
{"formula": "Al4Pu4O11", "space_group": "Pm", "property": "effective masses", "method": {"name": "r²SCAN without spin–orbit coupling or phonons, as the bare bands' conductivity masses, averaged over each edge's carriers at 300 K", "program": "The DFT code and BoltzTraP2 26.3.1", "known_error": "We have no test on magnets or on bands as narrow as its electrons', whose masses depend strongly on the functional, and whose real carriers often hop as small polarons."}, "notes": ["A carrier's mass is the harmonic mean over directions.", "The distance to the next band is the least at one k-point, among the states within 0.1 eV of the edge.", "A density-of-states mass is that of one band with both spins which would hold as many carriers.", "The moments are held in their order, which a real crystal may have lost at 300 K. Another order, even of nearly the same energy, can halve or double a heavy mass.", "In reality an actinide's 5f bands are much changed by spin–orbit coupling and by correlation, which are left out, so the figures for any edge that is made of them are only a rough guide.", "Coordinates of k are in the reciprocal axes of the conventional cell.", "The remaining notes are on the crystal's structure and ground state.", "A partly filled 5f shell has several states in r²SCAN, and a calculation can end in one that is up to 0.1 eV per atom above the lowest, with another gap and another ranking of the magnetic orders.", "r²SCAN puts the filled 5f levels of plutonium too high and the empty ones too low, so the real gap may be much wider than r²SCAN's, as it was by 1.5 to 2 eV in our tests of three dioxides.", "r²SCAN can choose the wrong magnetic order, or give one to a crystal that really has none."], "caution": "Some of these results are doubtful; see the notes after them.", "values": {"electron_mass_mₑ": 8.9, "electron_masses_by_direction_mₑ": {"along b": 6.4, "at 13° from c": 10, "at 13° from the normal to the bc plane": 12}, "electron_density_of_states_mass_mₑ": 6.4, "effective_density_of_conduction_states_at_300_K_per_cm3": 4.1e+20, "conduction_bottom_at": "Γ", "distance_to_the_next_conduction_band_of_its_spin_eV": 0.01, "distance_to_the_conduction_bottom_of_the_other_spin_eV": 0.02, "hole_mass_mₑ": 1.9, "hole_masses_by_direction_mₑ": {"along a": 0.98, "along c": 2.8, "along b": 5.5}, "hole_density_of_states_mass_mₑ": 1.8, "effective_density_of_valence_states_at_300_K_per_cm3": 6.3e+19, "valence_top_at": "zone-boundary point k = (0.5, 0, 0)", "distance_to_the_next_valence_band_of_its_spin_eV": 0.58, "distance_to_the_valence_top_of_the_other_spin_eV": 0.03}, "structure": {"cell": {"a": 5.302, "b": 7.469, "c": 5.306, "beta": 90.03}, "sites": [["Al", "2c", 0, 0.2515, 0], ["Al", "2c", 0.4995, 0.2499, 0.5009], ["Pu", "1a", 0.0084, 0, 0.5004], ["Pu", "1a", 0.5086, 0, 0], ["Pu", "1b", 0.492, 0.5, 0], ["Pu", "1b", 0.9901, 0.5, 0.4995], ["O", "1a", 0.499, 0, 0.529], ["O", "1a", 0.9948, 0, 0.9733], ["O", "1b", 0.0043, 0.5, 0.0277], ["O", "2c", 0.2217, 0.2633, 0.7207], ["O", "2c", 0.2795, 0.2374, 0.2224], ["O", "2c", 0.7209, 0.2655, 0.7774], ["O", "2c", 0.7769, 0.2396, 0.279]], "relaxed_in": "r²SCAN", "starting_structure": "a calculated one from the Open Quantum Materials Database"}, "ground_state": {"method": "r²SCAN", "program": "dft", "energy_above_hull_meV_per_atom": 59, "magnetic_order": "ferrimagnetic"}, "notes_on_the_results": {"notes": ["HSE06 puts the conduction bottom at zone-boundary point k = (0.5, 0.5, −0.5), so the electrons' masses may differ from these.", "HSE06 puts the valence top at zone-boundary point k = (0.5, 0, −0.5), so the holes' masses may differ from these.", "The gap of these bands, 0.12 eV, is well under HSE06's, 1.21, so their edges may be other states than the real ones, or have other shapes.", "The remaining notes are on the crystal's structure and ground state.", "The ground state's moments on plutonium are the spins alone, without the orbital moments that spin–orbit coupling brings. The real moments on plutonium, and their order, may be quite different, or they may vanish.", "Its opposed Pu moments are equal, as in an antiferromagnet, and it counts as ferrimagnetic only because no symmetry relates their sites."]}, "run_times": {"this_property": ["r²SCAN single point with band energies, 5 runs (19 atoms, 200 k-points, spin-polarised): from 2.7 min (bands at 84 k-points) to 4.4 min (bands at 320 k-points) on 16 vCPUs (Intel Xeon), summing to 20 min.", "BoltzTraP2, band interpolation and Boltzmann transport (19 atoms, 10 bands, 600 irreducible k-points): 8 s on 4 vCPUs (AMD EPYC).", "Together these used 5.3 vCPU-hours."]}}